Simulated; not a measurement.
{"formula": "CsNiPO4·6H2O", "space_group": "F-43m", "property": "band gap", "method": {"name": "HSE06, without phonons or spin–orbit coupling", "program": "dft", "known_error": "In our tests on 44 magnetic insulators of 3d metals, HSE06 missed the measured gap, mostly an edge of absorption, by 0.7 eV on average, and was usually too wide."}, "notes": ["The least direct gap is taken within one spin.", "Excitations within a partly filled d shell can absorb light far below this gap.", "The remaining notes are on the crystal's structure and ground state.", "r²SCAN+U can choose the wrong magnetic order, or give one to a crystal that really has none."], "caution": "The crystal's structure or ground state is in some doubt; see the notes after the results.", "values": {"band_gap_eV": 6.32, "gap_type": "indirect", "valence_top_at": "W", "conduction_bottom_at": "Γ", "least_direct_gap_eV": 6.48, "least_direct_gap_at": "X", "sizes_of_the_largest_moments_within_atomic_spheres_μB": {"Ni": 1.76}}, "structure": {"cell": {"a": 9.995}, "sites": [["Cs", "4a", 0, 0, 0], ["Ni", "4c", 0.25, 0.25, 0.25], ["H", "48h", 0.1917, 0.1917, 0.5103], ["P", "4b", 0.5, 0.5, 0.5], ["O", "16e", 0.5893, 0.5893, 0.5893], ["O", "24g", 0.0446, 0.25, 0.25]], "relaxed_in": "r²SCAN+U (U = 2.4 eV on Ni)", "starting_structure": "a calculated one from the Materials Cloud three-dimensional crystals database, as copied in the data set Massive Atomic Diversity"}, "ground_state": {"method": "r²SCAN+U", "program": "dft", "energy_above_hull_meV_per_atom": 0, "band_gap_eV": 5.04, "magnetic_order": "ferromagnetic", "kind_of_order_is_decided_in_this_method": false}, "notes_on_the_results": {"notes": ["Both edges belong to the majority spin.", "The remaining notes are on the crystal's structure and ground state.", "The magnetic order is undecided, since the lowest states are too close to rank with confidence. The spins lie 7.1 Å or more apart and hardly couple, so they would be paramagnetic at all but the lowest temperatures.", "The gap depends on the order: in r²SCAN+U and on the same k-points, another state, with opposed spins and no net moment, has a gap that is 0.05 eV wider."]}, "run_times": {"this_property": ["HSE06 single point with band energies (25 atoms, 3×3×3 k-mesh, bands at 3 k-points, spin-polarised): 41 s on 16 vCPUs (AMD EPYC)."]}}